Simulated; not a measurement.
{"formula": "Pt7Ga3", "space_group": "C2/m", "property": "orbital make-up of the electronic states", "method": {"name": "r²SCAN, with Löwdin's projections of the states", "program": "our DFT code", "known_error": "In our tests on 61 crystals, our DFT code and VASP agreed within 0.05 eV on a centre and 1 point on a share nine times in ten, but another choice of orbitals often changes a share by 10 to 60% of itself, and typically moves a centre by 0.1 eV, or by 0.3 for an early metal's d and 0.7 for a metal's p."}, "notes": ["Our DFT code projects the states on free atoms' orbitals, made orthogonal by Löwdin's method, and our own script averages over energy, so counts and shares are approximate.", "A shell's centre is the mean energy of the middle 80% of its filled states, over all its element's atoms, and its marks are the means around their 10% and 90% points. Its count includes its share of the bonds, so a formally empty shell has one too.", "Energies are from the Fermi level, and states are counted down to −12 eV, or −17 for Ga 4s and Ga 4p. A shell may have gaps between its marks, so its centre is a mean and needn't be a level. Weight in a distant band can pull a mark far out, and the centre too.", "Densities of states are of both spins, and are converged to about 5%, except beside narrow peaks and in dips. Those at the Fermi level are averaged over about 0.1 eV, so beside a steep edge they take in its tail.", "The rest of the states lies in shells that aren't named, such as most elements' outer s, or in no orbital, as between the atoms. Most metals' empty p shells aren't projected on, so their neighbours' counts and shares take in part of that weight.", "These states are calculated without spin–orbit coupling, which would split Pt 5d."], "values": {"filled_shells": {"Pt 5d": {"electrons_per_atom": 9.0, "centre_eV": -3.38, "lower_mark_eV": -5.9, "upper_mark_eV": -1.1}, "Ga 4s": {"electrons_per_atom": 1.2, "centre_eV": -7.68, "lower_mark_eV": -10.0, "upper_mark_eV": -1.9}, "Ga 4p": {"electrons_per_atom": 2.2, "centre_eV": -4.88, "lower_mark_eV": -8.0, "upper_mark_eV": -1.6}}, "states_at_the_fermi_level_per_eV_per_atom": 0.34, "mean_states_per_eV_per_atom_in_ranges_from_the_fermi_level": {"−1.5 to 0 eV": 0.74, "−0.3 to 0 eV": 0.48, "0 to 0.3 eV": 0.31, "0 to 1.5 eV": 0.31}, "shares_at_the_fermi_level_percent": {"Pt 5d": 72, "Ga 4p": 13, "Ga 4s": 5, "the rest": 10}, "states_at_the_fermi_level_per_eV_per_atom_of_its_element": {"Pt 5d": 0.35, "Ga 4s": 0.051, "Ga 4p": 0.15}}, "structure": {"cell": {"a": 13.791, "b": 4.086, "c": 5.492, "beta": 104.76}, "sites": [["Pt", "2a", 0, 0, 0], ["Pt", "4i", 0.2062, 0, 0.635], ["Pt", "4i", 0.3746, 0, 0.1122], ["Pt", "4i", 0.4197, 0, 0.6429], ["Ga", "2c", 0, 0, 0.5], ["Ga", "4i", 0.1926, 0, 0.1582]], "relaxed_in": "r²SCAN", "starting_structure": "a calculated one from the Alexandria database"}, "ground_state": {"method": "r²SCAN", "program": "our DFT code", "energy_above_hull_meV_per_atom": 18, "magnetic_order": "none"}, "notes_on_the_results": {"notes": ["Within 1.5 eV of the Fermi level the density of states, per eV and atom and averaged over about 0.1 eV, is highest (1.08) at the lower end of that range. Within 1.5 eV of the Fermi level it is lowest (0.24) at +0.45 eV."]}, "run_times": {"this_property": ["Our DFT code, r²SCAN single point with density of states (10 atoms, 567 k-points, 3,757-point k-mesh for the density of states): 70 s on 16 vCPUs (AMD EPYC)."]}}